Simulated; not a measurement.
{"formula": "Rb2GeBr6", "space_group": "Fm-3m", "property": "refractive index and optical absorption", "method": {"name": "r²SCAN+rVV10 by independent particles, moved to HSE06's gap, without excitons, local fields, phonons or spin–orbit coupling", "program": "dft", "known_error": "In our tests on 54 crystals with direct gaps over 1.2 eV, it missed the refractive index measured below the gap by 3% on average, while Abbe numbers were about a quarter too high, and absorption near the edge was often only half the measured."}, "notes": ["The onsets share the error of HSE06's gap. In our tests on 31 oxides and halides of Zn, Cd, Ga, In, Ge, Sn or Sb, HSE06's gap was nearly always narrower than the measured one, by 0.55 eV on average."], "caution": "Some of these results are doubtful; see the notes after them.", "values": {"refractive_index_at_long_wavelengths": 1.95, "electronic_permittivity": 3.79, "refractive_index_at_589_nm": 2.12, "abbe_number": null, "onset_of_direct_absorption_at_1_per_μm_eV": 2.19, "onset_above_band_gap_eV": 0.59, "onset_of_direct_absorption_at_10_per_μm_eV": 3.1, "direct_absorption_at_589_nm_per_μm": 0, "efficiency_of_an_ideal_solar_cell_0.5_μm_thick_by_direct_absorption_percent": 12.7}, "structure": {"cell": {"a": 10.384}, "sites": [["Rb", "8c", 0.25, 0.25, 0.25], ["Ge", "4a", 0, 0, 0], ["Br", "24e", 0.2398, 0, 0]], "relaxed_in": "r²SCAN+rVV10", "starting_structure": "a calculated one from the Alexandria database"}, "ground_state": {"method": "r²SCAN+rVV10", "program": "dft", "energy_above_hull_meV_per_atom": 0, "magnetic_order": "none"}, "notes_on_the_results": {"notes": ["Every transition is moved up by 0.72 eV, which makes the least direct gap 1.60 eV, as in HSE06. That is also its band gap.", "The transition across r²SCAN+rVV10's least direct gap, at Γ, is forbidden or nearly so: its Kane energy 2|p|²/m is under 0.01 eV. The first transition at that point whose mean Kane energy is 1 eV or more lies 0.58 eV higher.", "Direct absorption that is under 1 per μm, but can still matter in a thick piece, begins at the least direct gap of 1.60 eV.", "Up to 9 eV, the mean ε₂, smoothed by 0.1 eV, has peaks of 1.4 at 3.2 eV and 4.7 at 6.4 eV.", "The index rises by 0.0561 from 656 to 486 nm, for an Abbe number of 20.1, which doesn't count, since the crystal absorbs at or near those wavelengths.", "Sunlight (AM1.5G) offers 25.5 mA/cm² above the band gap of 1.60 eV, of which a film 500 nm thick on a mirror, with no reflection at its front, absorbs 10.8. With only the radiative loss of a perfect absorber with that gap, a film's efficiency would be 12.7%.", "Spin–orbit coupling, which is left out, narrows the band gap by 0.07 eV, and may move the onsets by as much.", "The remaining notes are on the crystal's structure and ground state.", "At its size, the gap in r²SCAN+rVV10 is typically 20 to 40% too narrow, by our tests, and can be under half the real one."]}, "run_times": {"this_property": ["HSE06 single point (9 atoms, 4×4×4 k-mesh): 11 s on 16 vCPUs (AMD EPYC).", "r²SCAN+rVV10 single point with independent-particle optics (9 atoms, 5×5×5 k-mesh, 87 bands, k·p interpolation between the k-points): 25 s on 4 vCPUs (AMD EPYC).", "r²SCAN+rVV10 single point with independent-particle optics (9 atoms, 5×5×5 k-mesh, 1 k-point for the optics, 15 empty bands): 16 s on 4 vCPUs (Intel Xeon).", "Together these used 5.7 vCPU-minutes."]}}